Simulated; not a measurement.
{"series": "Gases splitting across As–Se in amorphous As₂Se₃", "what_changes": "the gas", "about": "These values are gathered from the members' own records, and the series may have further members that aren't given here. A pair of members is compared in the methods that have both. The methods disagree on it if two put it in opposite orders, each by more than any stated margin, and it's otherwise too close to tell if one is within that margin. Signs are counted likewise. A percentage is null where the mean size is within the margin. Agreement between methods doesn't show that they're right.", "quantities": [{"quantity": "the lowest top over the free gas, in eV", "methods_and_checks": ["Plane-wave PAW DFT in VASP 6.6.1, at Γ, in periodic amorphous cells with no surface, which a learned potential quenched or annealed and DFT relaxed. The learned potential PET-MAD searched the bonds, and r²SCAN+rVV10 repeated a few. The other methods are single points at its structures. A molecule H–Y splits across a bond M–X, to give M–Y and X–H. It reacts, with no second one to help it, and energies have no zero-point term. A top is a path's highest saddle, and its barrier counts from the lowest minimum found before it, inside the film. A lowest value is among the few bonds that DFT repeated, and a typical one is a mean over about three near the potential's median. Energies over the free gas include the strain of making room in a cell of fixed volume, which a surface would spare, and which can outweigh the bonds' own energies in a dense film or for a large molecule. At a metal, Y usually ends among several cations, of which M is only one and needn't be the nearest, so a film's different bonds can give much the same products. In a silicate X may have no second Si, so that the reaction there cuts no bridge between two Si. These reactions missed our thin check against measurements: the lowest energies of reaction were about 1.1 eV (530%) too low, the measured ones lay between our lowest and typical ones, and one of three orders was wrong. In small molecules all four functionals put such tops about 0.2 eV (15%) under CCSD(T)'s, so their agreement doesn't bound the error. A typical value is also unsure by about 0.2 eV (11 to 27%), from the choice of bonds. In films with a metal, a harder search moved values by up to 0.4 eV (about half their size), and a large molecule's typical ones by far more."], "members": [{"member": "H₂", "r²SCAN+rVV10": 1.1, "r²SCAN": 1.2, "rev-vdW-DF2": 1.01, "PBE0-D3(BJ)": 1.16}, {"member": "NH₃", "r²SCAN+rVV10": 0.69, "r²SCAN": 0.94, "rev-vdW-DF2": 0.82, "PBE0-D3(BJ)": 0.61}, {"member": "H₂O", "note": "Of the 5 bonds studied, the molecule falls apart with no barrier once it's put there at 1. The lowest start with no barrier lies about 0.6 eV over the free gas, in r²SCAN+rVV10. With the gas taken from the path's start, the film relaxes to a form 0.15 eV over its first, so energies over the bare film may be too high by as much, and the barrier off by as much.", "r²SCAN+rVV10": 0.48, "r²SCAN": 0.68, "rev-vdW-DF2": 0.55, "PBE0-D3(BJ)": 0.54}, {"member": "HF", "r²SCAN+rVV10": 0.48, "r²SCAN": 0.63, "rev-vdW-DF2": 0.45, "PBE0-D3(BJ)": 0.68}, {"member": "HCl", "note": "M and X stay bonded.", "r²SCAN+rVV10": 0.29, "r²SCAN": 0.59, "rev-vdW-DF2": 0.12, "PBE0-D3(BJ)": 0.29}], "agreement": {"margin": 0.1, "all methods": {"on_each_member's_sign": {"agree": 5, "disagree": 0}, "on_each_pair's_order": {"agree": 5, "disagree": 0, "too_close_to_tell": 5}}, "r²SCAN against r²SCAN+rVV10": {"on_each_member's_sign": {"agree": 5, "disagree": 0}, "on_each_pair's_order": {"agree": 7, "disagree": 0, "too_close_to_tell": 3}, "mean_difference": 0.2, "mean_absolute_difference_as_percent_of_the_mean_size": 32.9, "mean_absolute_difference_in_changes_between_members_as_percent_of_their_mean_size": 27.3}, "rev-vdW-DF2 against r²SCAN+rVV10": {"on_each_member's_sign": {"agree": 5, "disagree": 0}, "on_each_pair's_order": {"agree": 9, "disagree": 0, "too_close_to_tell": 1}, "mean_difference": -0.018, "mean_absolute_difference_as_percent_of_the_mean_size": 16.1, "mean_absolute_difference_in_changes_between_members_as_percent_of_their_mean_size": 41.5}, "PBE0-D3(BJ) against r²SCAN+rVV10": {"on_each_member's_sign": {"agree": 5, "disagree": 0}, "on_each_pair's_order": {"agree": 7, "disagree": 0, "too_close_to_tell": 3}, "mean_difference": 0.048, "mean_absolute_difference_as_percent_of_the_mean_size": 13.2, "mean_absolute_difference_in_changes_between_members_as_percent_of_their_mean_size": 33.9}}}, {"quantity": "the barrier at the bond with the lowest top, in eV", "methods_and_checks": ["Plane-wave PAW DFT in VASP 6.6.1, at Γ, in periodic amorphous cells with no surface, which a learned potential quenched or annealed and DFT relaxed. The learned potential PET-MAD searched the bonds, and r²SCAN+rVV10 repeated a few. The other methods are single points at its structures. A molecule H–Y splits across a bond M–X, to give M–Y and X–H. It reacts, with no second one to help it, and energies have no zero-point term. A top is a path's highest saddle, and its barrier counts from the lowest minimum found before it, inside the film. A lowest value is among the few bonds that DFT repeated, and a typical one is a mean over about three near the potential's median. Energies over the free gas include the strain of making room in a cell of fixed volume, which a surface would spare, and which can outweigh the bonds' own energies in a dense film or for a large molecule. At a metal, Y usually ends among several cations, of which M is only one and needn't be the nearest, so a film's different bonds can give much the same products. In a silicate X may have no second Si, so that the reaction there cuts no bridge between two Si. These reactions missed our thin check against measurements: the lowest energies of reaction were about 1.1 eV (530%) too low, the measured ones lay between our lowest and typical ones, and one of three orders was wrong. In small molecules all four functionals put such tops about 0.2 eV (15%) under CCSD(T)'s, so their agreement doesn't bound the error. A typical value is also unsure by about 0.2 eV (11 to 27%), from the choice of bonds. In films with a metal, a harder search moved values by up to 0.4 eV (about half their size), and a large molecule's typical ones by far more."], "members": [{"member": "H₂", "r²SCAN+rVV10": 0.87, "r²SCAN": 0.87, "rev-vdW-DF2": 0.76, "PBE0-D3(BJ)": 1.0}, {"member": "NH₃", "r²SCAN+rVV10": 1.08, "r²SCAN": 1.08, "rev-vdW-DF2": 1.2, "PBE0-D3(BJ)": 1.04}, {"member": "H₂O", "note": "Of the 5 bonds studied, the molecule falls apart with no barrier once it's put there at 1. With the gas taken from the path's start, the film relaxes to a form 0.15 eV over its first, so energies over the bare film may be too high by as much, and the barrier off by as much.", "r²SCAN+rVV10": 0.65, "r²SCAN": 0.64, "rev-vdW-DF2": 0.71, "PBE0-D3(BJ)": 0.71}, {"member": "HF", "r²SCAN+rVV10": 0.82, "r²SCAN": 0.82, "rev-vdW-DF2": 0.69, "PBE0-D3(BJ)": 0.92}, {"member": "HCl", "note": "M and X stay bonded.", "r²SCAN+rVV10": 0.66, "r²SCAN": 0.67, "rev-vdW-DF2": 0.54, "PBE0-D3(BJ)": 0.72}], "agreement": {"margin": 0.1, "all methods": {"on_each_member's_sign": {"agree": 5, "disagree": 0}, "on_each_pair's_order": {"agree": 5, "disagree": 0, "too_close_to_tell": 5}}, "r²SCAN against r²SCAN+rVV10": {"on_each_member's_sign": {"agree": 5, "disagree": 0}, "on_each_pair's_order": {"agree": 8, "disagree": 0, "too_close_to_tell": 2}, "mean_difference": 0.0, "mean_absolute_difference_as_percent_of_the_mean_size": 0.5, "mean_absolute_difference_in_changes_between_members_as_percent_of_their_mean_size": 3.7}, "rev-vdW-DF2 against r²SCAN+rVV10": {"on_each_member's_sign": {"agree": 5, "disagree": 0}, "on_each_pair's_order": {"agree": 6, "disagree": 0, "too_close_to_tell": 4}, "mean_difference": -0.036, "mean_absolute_difference_as_percent_of_the_mean_size": 13.2, "mean_absolute_difference_in_changes_between_members_as_percent_of_their_mean_size": 63.6}, "PBE0-D3(BJ) against r²SCAN+rVV10": {"on_each_member's_sign": {"agree": 5, "disagree": 0}, "on_each_pair's_order": {"agree": 7, "disagree": 0, "too_close_to_tell": 3}, "mean_difference": 0.062, "mean_absolute_difference_as_percent_of_the_mean_size": 9.6, "mean_absolute_difference_in_changes_between_members_as_percent_of_their_mean_size": 35.5}}}, {"quantity": "the lowest energy of reaction, in eV", "methods_and_checks": ["Plane-wave PAW DFT in VASP 6.6.1, at Γ, in periodic amorphous cells with no surface, which a learned potential quenched or annealed and DFT relaxed. The learned potential PET-MAD searched the bonds, and r²SCAN+rVV10 repeated a few. The other methods are single points at its structures. A molecule H–Y splits across a bond M–X, to give M–Y and X–H. It reacts, with no second one to help it, and energies have no zero-point term. A top is a path's highest saddle, and its barrier counts from the lowest minimum found before it, inside the film. A lowest value is among the few bonds that DFT repeated, and a typical one is a mean over about three near the potential's median. Energies over the free gas include the strain of making room in a cell of fixed volume, which a surface would spare, and which can outweigh the bonds' own energies in a dense film or for a large molecule. At a metal, Y usually ends among several cations, of which M is only one and needn't be the nearest, so a film's different bonds can give much the same products. In a silicate X may have no second Si, so that the reaction there cuts no bridge between two Si. These reactions missed our thin check against measurements: the lowest energies of reaction were about 1.1 eV (530%) too low, the measured ones lay between our lowest and typical ones, and one of three orders was wrong. In small molecules all four functionals put such tops about 0.2 eV (15%) under CCSD(T)'s, so their agreement doesn't bound the error. A typical value is also unsure by about 0.2 eV (11 to 27%), from the choice of bonds. In films with a metal, a harder search moved values by up to 0.4 eV (about half their size), and a large molecule's typical ones by far more."], "members": [{"member": "H₂", "r²SCAN+rVV10": 0.13, "r²SCAN": 0.22, "rev-vdW-DF2": 0.31, "PBE0-D3(BJ)": -0.1}, {"member": "NH₃", "r²SCAN+rVV10": 0.4, "r²SCAN": 0.66, "rev-vdW-DF2": 0.47, "PBE0-D3(BJ)": 0.29}, {"member": "H₂O", "note": "With the gas taken from the path's start, the film relaxes to a form 0.15 eV over its first, so energies over the bare film may be too high by as much, and the barrier off by as much.", "r²SCAN+rVV10": 0.23, "r²SCAN": 0.41, "rev-vdW-DF2": 0.31, "PBE0-D3(BJ)": 0.22}, {"member": "HF", "r²SCAN+rVV10": 0.01, "r²SCAN": 0.16, "rev-vdW-DF2": 0.03, "PBE0-D3(BJ)": 0.13}, {"member": "HCl", "r²SCAN+rVV10": -0.27, "r²SCAN": 0.03, "rev-vdW-DF2": -0.32, "PBE0-D3(BJ)": -0.31}], "agreement": {"margin": 0.1, "all methods": {"on_each_member's_sign": {"agree": 2, "disagree": 0, "too_close_to_tell": 3}, "on_each_pair's_order": {"agree": 6, "disagree": 1, "too_close_to_tell": 3}}, "r²SCAN against r²SCAN+rVV10": {"on_each_member's_sign": {"agree": 3, "disagree": 0, "too_close_to_tell": 2}, "on_each_pair's_order": {"agree": 8, "disagree": 0, "too_close_to_tell": 2}, "mean_difference": 0.196, "mean_absolute_difference_as_percent_of_the_mean_size": 94.2, "mean_absolute_difference_in_changes_between_members_as_percent_of_their_mean_size": 34.0}, "rev-vdW-DF2 against r²SCAN+rVV10": {"on_each_member's_sign": {"agree": 4, "disagree": 0, "too_close_to_tell": 1}, "on_each_pair's_order": {"agree": 9, "disagree": 0, "too_close_to_tell": 1}, "mean_difference": 0.06, "mean_absolute_difference_as_percent_of_the_mean_size": 38.5, "mean_absolute_difference_in_changes_between_members_as_percent_of_their_mean_size": 33.3}, "PBE0-D3(BJ) against r²SCAN+rVV10": {"on_each_member's_sign": {"agree": 3, "disagree": 0, "too_close_to_tell": 2}, "on_each_pair's_order": {"agree": 6, "disagree": 1, "too_close_to_tell": 3}, "mean_difference": -0.054, "mean_absolute_difference_as_percent_of_the_mean_size": 49.0, "mean_absolute_difference_in_changes_between_members_as_percent_of_their_mean_size": 51.3}}}, {"quantity": "a typical top over the free gas, in eV", "methods_and_checks": ["Plane-wave PAW DFT in VASP 6.6.1, at Γ, in periodic amorphous cells with no surface, which a learned potential quenched or annealed and DFT relaxed. The learned potential PET-MAD searched the bonds, and r²SCAN+rVV10 repeated a few. The other methods are single points at its structures. A molecule H–Y splits across a bond M–X, to give M–Y and X–H. It reacts, with no second one to help it, and energies have no zero-point term. A top is a path's highest saddle, and its barrier counts from the lowest minimum found before it, inside the film. A lowest value is among the few bonds that DFT repeated, and a typical one is a mean over about three near the potential's median. Energies over the free gas include the strain of making room in a cell of fixed volume, which a surface would spare, and which can outweigh the bonds' own energies in a dense film or for a large molecule. At a metal, Y usually ends among several cations, of which M is only one and needn't be the nearest, so a film's different bonds can give much the same products. In a silicate X may have no second Si, so that the reaction there cuts no bridge between two Si. These reactions missed our thin check against measurements: the lowest energies of reaction were about 1.1 eV (530%) too low, the measured ones lay between our lowest and typical ones, and one of three orders was wrong. In small molecules all four functionals put such tops about 0.2 eV (15%) under CCSD(T)'s, so their agreement doesn't bound the error. A typical value is also unsure by about 0.2 eV (11 to 27%), from the choice of bonds. In films with a metal, a harder search moved values by up to 0.4 eV (about half their size), and a large molecule's typical ones by far more."], "members": [{"member": "H₂", "note": "It's over 3 bonds. The potential found a path of this reaction's own at only 8 of 24 random bonds. M and X stay bonded at 1 of them.", "r²SCAN+rVV10": 1.72, "r²SCAN": 1.82, "rev-vdW-DF2": 1.53, "PBE0-D3(BJ)": 1.78}, {"member": "NH₃", "note": "It's over 3 bonds. M and X stay bonded at 1 of them. A doubt at one of them: The path's stretches weren't all joined by saddles' own descents, so it may have a further hump. The path's own end is only 0.01 eV under its top, so the way on to the products' lowest form may pass higher.", "r²SCAN+rVV10": 1.37, "r²SCAN": 1.62, "rev-vdW-DF2": 1.34, "PBE0-D3(BJ)": 1.35}, {"member": "H₂O", "note": "It's over 3 bonds. M and X stay bonded at 1 of them.", "r²SCAN+rVV10": 1.24, "r²SCAN": 1.46, "rev-vdW-DF2": 1.2, "PBE0-D3(BJ)": 1.35}, {"member": "HF", "note": "It's over 3 bonds. A doubt at one of them: The path's stretches weren't all joined by saddles' own descents, so it may have a further hump.", "r²SCAN+rVV10": 0.97, "r²SCAN": 1.13, "rev-vdW-DF2": 0.88, "PBE0-D3(BJ)": 1.21}, {"member": "HCl", "note": "It's over 3 bonds. The potential found a path of this reaction's own at only 12 of 24 random bonds. A doubt at one of them: With the gas taken from the path's start, the film relaxes to a form 0.12 eV over its first, so energies over the bare film may be too high by as much, and the barrier off by as much. A doubt at one of them: The path's stretches weren't all joined by saddles' own descents, so it may have a further hump.", "r²SCAN+rVV10": 1.01, "r²SCAN": 1.31, "rev-vdW-DF2": 0.78, "PBE0-D3(BJ)": 1.05}], "agreement": {"margin": 0.1, "all methods": {"on_each_member's_sign": {"agree": 5, "disagree": 0}, "on_each_pair's_order": {"agree": 8, "disagree": 1, "too_close_to_tell": 1}}, "r²SCAN against r²SCAN+rVV10": {"on_each_member's_sign": {"agree": 5, "disagree": 0}, "on_each_pair's_order": {"agree": 9, "disagree": 0, "too_close_to_tell": 1}, "mean_difference": 0.206, "mean_absolute_difference_as_percent_of_the_mean_size": 16.3, "mean_absolute_difference_in_changes_between_members_as_percent_of_their_mean_size": 26.3}, "rev-vdW-DF2 against r²SCAN+rVV10": {"on_each_member's_sign": {"agree": 5, "disagree": 0}, "on_each_pair's_order": {"agree": 9, "disagree": 0, "too_close_to_tell": 1}, "mean_difference": -0.116, "mean_absolute_difference_as_percent_of_the_mean_size": 9.2, "mean_absolute_difference_in_changes_between_members_as_percent_of_their_mean_size": 29.6}, "PBE0-D3(BJ) against r²SCAN+rVV10": {"on_each_member's_sign": {"agree": 5, "disagree": 0}, "on_each_pair's_order": {"agree": 8, "disagree": 0, "too_close_to_tell": 2}, "mean_difference": 0.086, "mean_absolute_difference_as_percent_of_the_mean_size": 7.4, "mean_absolute_difference_in_changes_between_members_as_percent_of_their_mean_size": 31.7}}}, {"quantity": "a typical barrier, in eV", "methods_and_checks": ["Plane-wave PAW DFT in VASP 6.6.1, at Γ, in periodic amorphous cells with no surface, which a learned potential quenched or annealed and DFT relaxed. The learned potential PET-MAD searched the bonds, and r²SCAN+rVV10 repeated a few. The other methods are single points at its structures. A molecule H–Y splits across a bond M–X, to give M–Y and X–H. It reacts, with no second one to help it, and energies have no zero-point term. A top is a path's highest saddle, and its barrier counts from the lowest minimum found before it, inside the film. A lowest value is among the few bonds that DFT repeated, and a typical one is a mean over about three near the potential's median. Energies over the free gas include the strain of making room in a cell of fixed volume, which a surface would spare, and which can outweigh the bonds' own energies in a dense film or for a large molecule. At a metal, Y usually ends among several cations, of which M is only one and needn't be the nearest, so a film's different bonds can give much the same products. In a silicate X may have no second Si, so that the reaction there cuts no bridge between two Si. These reactions missed our thin check against measurements: the lowest energies of reaction were about 1.1 eV (530%) too low, the measured ones lay between our lowest and typical ones, and one of three orders was wrong. In small molecules all four functionals put such tops about 0.2 eV (15%) under CCSD(T)'s, so their agreement doesn't bound the error. A typical value is also unsure by about 0.2 eV (11 to 27%), from the choice of bonds. In films with a metal, a harder search moved values by up to 0.4 eV (about half their size), and a large molecule's typical ones by far more."], "members": [{"member": "H₂", "note": "It's over 3 bonds. The potential found a path of this reaction's own at only 8 of 24 random bonds. M and X stay bonded at 1 of them.", "r²SCAN+rVV10": 1.34, "r²SCAN": 1.35, "rev-vdW-DF2": 1.12, "PBE0-D3(BJ)": 1.53}, {"member": "NH₃", "note": "It's over 3 bonds. M and X stay bonded at 1 of them. A doubt at one of them: The path's stretches weren't all joined by saddles' own descents, so it may have a further hump. The path's own end is only 0.01 eV under its top, so the way on to the products' lowest form may pass higher.", "r²SCAN+rVV10": 1.42, "r²SCAN": 1.42, "rev-vdW-DF2": 1.36, "PBE0-D3(BJ)": 1.49}, {"member": "H₂O", "note": "It's over 3 bonds. M and X stay bonded at 1 of them.", "r²SCAN+rVV10": 1.5, "r²SCAN": 1.52, "rev-vdW-DF2": 1.43, "PBE0-D3(BJ)": 1.57}, {"member": "HF", "note": "It's over 3 bonds. A doubt at one of them: The path's stretches weren't all joined by saddles' own descents, so it may have a further hump.", "r²SCAN+rVV10": 1.39, "r²SCAN": 1.4, "rev-vdW-DF2": 1.25, "PBE0-D3(BJ)": 1.55}, {"member": "HCl", "note": "It's over 3 bonds. The potential found a path of this reaction's own at only 12 of 24 random bonds. A doubt at one of them: With the gas taken from the path's start, the film relaxes to a form 0.12 eV over its first, so energies over the bare film may be too high by as much, and the barrier off by as much. A doubt at one of them: The path's stretches weren't all joined by saddles' own descents, so it may have a further hump.", "r²SCAN+rVV10": 0.57, "r²SCAN": 0.58, "rev-vdW-DF2": 0.43, "PBE0-D3(BJ)": 0.7}], "agreement": {"margin": 0.1, "all methods": {"on_each_member's_sign": {"agree": 5, "disagree": 0}, "on_each_pair's_order": {"agree": 4, "disagree": 0, "too_close_to_tell": 6}}, "r²SCAN against r²SCAN+rVV10": {"on_each_member's_sign": {"agree": 5, "disagree": 0}, "on_each_pair's_order": {"agree": 6, "disagree": 0, "too_close_to_tell": 4}, "mean_difference": 0.01, "mean_absolute_difference_as_percent_of_the_mean_size": 0.8, "mean_absolute_difference_in_changes_between_members_as_percent_of_their_mean_size": 2.1}, "rev-vdW-DF2 against r²SCAN+rVV10": {"on_each_member's_sign": {"agree": 5, "disagree": 0}, "on_each_pair's_order": {"agree": 6, "disagree": 0, "too_close_to_tell": 4}, "mean_difference": -0.126, "mean_absolute_difference_as_percent_of_the_mean_size": 10.1, "mean_absolute_difference_in_changes_between_members_as_percent_of_their_mean_size": 20.1}, "PBE0-D3(BJ) against r²SCAN+rVV10": {"on_each_member's_sign": {"agree": 5, "disagree": 0}, "on_each_pair's_order": {"agree": 4, "disagree": 0, "too_close_to_tell": 6}, "mean_difference": 0.124, "mean_absolute_difference_as_percent_of_the_mean_size": 10.0, "mean_absolute_difference_in_changes_between_members_as_percent_of_their_mean_size": 17.0}}}, {"quantity": "a typical energy of reaction, in eV", "methods_and_checks": ["Plane-wave PAW DFT in VASP 6.6.1, at Γ, in periodic amorphous cells with no surface, which a learned potential quenched or annealed and DFT relaxed. The learned potential PET-MAD searched the bonds, and r²SCAN+rVV10 repeated a few. The other methods are single points at its structures. A molecule H–Y splits across a bond M–X, to give M–Y and X–H. It reacts, with no second one to help it, and energies have no zero-point term. A top is a path's highest saddle, and its barrier counts from the lowest minimum found before it, inside the film. A lowest value is among the few bonds that DFT repeated, and a typical one is a mean over about three near the potential's median. Energies over the free gas include the strain of making room in a cell of fixed volume, which a surface would spare, and which can outweigh the bonds' own energies in a dense film or for a large molecule. At a metal, Y usually ends among several cations, of which M is only one and needn't be the nearest, so a film's different bonds can give much the same products. In a silicate X may have no second Si, so that the reaction there cuts no bridge between two Si. These reactions missed our thin check against measurements: the lowest energies of reaction were about 1.1 eV (530%) too low, the measured ones lay between our lowest and typical ones, and one of three orders was wrong. In small molecules all four functionals put such tops about 0.2 eV (15%) under CCSD(T)'s, so their agreement doesn't bound the error. A typical value is also unsure by about 0.2 eV (11 to 27%), from the choice of bonds. In films with a metal, a harder search moved values by up to 0.4 eV (about half their size), and a large molecule's typical ones by far more."], "members": [{"member": "H₂", "note": "It's over 3 bonds. The potential found a path of this reaction's own at only 8 of 24 random bonds. M and X stay bonded at 1 of them.", "r²SCAN+rVV10": 0.61, "r²SCAN": 0.7, "rev-vdW-DF2": 0.61, "PBE0-D3(BJ)": 0.5}, {"member": "NH₃", "note": "It's over 3 bonds. M and X stay bonded at 1 of them.", "r²SCAN+rVV10": 1.17, "r²SCAN": 1.42, "rev-vdW-DF2": 1.16, "PBE0-D3(BJ)": 1.12}, {"member": "H₂O", "note": "It's over 3 bonds. M and X stay bonded at 1 of them.", "r²SCAN+rVV10": 0.71, "r²SCAN": 0.91, "rev-vdW-DF2": 0.74, "PBE0-D3(BJ)": 0.77}, {"member": "HF", "note": "It's over 3 bonds.", "r²SCAN+rVV10": 0.4, "r²SCAN": 0.55, "rev-vdW-DF2": 0.42, "PBE0-D3(BJ)": 0.53}, {"member": "HCl", "note": "It's over 3 bonds. The potential found a path of this reaction's own at only 12 of 24 random bonds. A doubt at one of them: With the gas taken from the path's start, the film relaxes to a form 0.12 eV over its first, so energies over the bare film may be too high by as much, and the barrier off by as much.", "r²SCAN+rVV10": 0.33, "r²SCAN": 0.62, "rev-vdW-DF2": 0.28, "PBE0-D3(BJ)": 0.21}], "agreement": {"margin": 0.1, "all methods": {"on_each_member's_sign": {"agree": 5, "disagree": 0}, "on_each_pair's_order": {"agree": 6, "disagree": 0, "too_close_to_tell": 4}}, "r²SCAN against r²SCAN+rVV10": {"on_each_member's_sign": {"agree": 5, "disagree": 0}, "on_each_pair's_order": {"agree": 7, "disagree": 0, "too_close_to_tell": 3}, "mean_difference": 0.196, "mean_absolute_difference_as_percent_of_the_mean_size": 30.4, "mean_absolute_difference_in_changes_between_members_as_percent_of_their_mean_size": 25.1}, "rev-vdW-DF2 against r²SCAN+rVV10": {"on_each_member's_sign": {"agree": 5, "disagree": 0}, "on_each_pair's_order": {"agree": 8, "disagree": 0, "too_close_to_tell": 2}, "mean_difference": -0.002, "mean_absolute_difference_as_percent_of_the_mean_size": 3.4, "mean_absolute_difference_in_changes_between_members_as_percent_of_their_mean_size": 9.5}, "PBE0-D3(BJ) against r²SCAN+rVV10": {"on_each_member's_sign": {"agree": 5, "disagree": 0}, "on_each_pair's_order": {"agree": 7, "disagree": 0, "too_close_to_tell": 3}, "mean_difference": -0.018, "mean_absolute_difference_as_percent_of_the_mean_size": 14.6, "mean_absolute_difference_in_changes_between_members_as_percent_of_their_mean_size": 33.7}}}]}